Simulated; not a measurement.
{"fragment": "CHCH(C)O", "formula": "C3H2O", "face": "Ir(211)", "about": "Part of a network of reactions for the thermal atomic layer deposition of Ir on itself. The slab was cut from the crystal at rev-vdW-DF2's lattice (a = 3.859 Å), and is 8.5 Å thick, with its lowest 50% of atoms held. It has (111) terraces three atoms wide, between (100) steps. In rev-vdW-DF2's tests of this slab with Cl, CO and an adatom, a finer k-mesh than the energies' moved an energy of adsorption by up to 0.008 eV (0.4%), a wider cell (where the site was the same) by 0.009 eV (0.5%), and more held layers by 0.02 eV (1.2%), where the percentages are of those energies' mean size.", "method": "Plane-wave PAW DFT. rev-vdW-DF2 made the structures and vibrations, from starts that learned potentials proposed, and r²SCAN+rVV10, optB88-vdW and RPBE are single points on those structures. optB88-vdW is close kin to rev-vdW-DF2, so their agreement shows little, and RPBE has no dispersion, so it binds large fragments too weakly. A star marks what is adsorbed. Each fragment is alone in its cell on a clean face, where a film that grows is crowded and rough. Energies are electronic, with no zero-point energy unless they say so. The slab is Ir72, with its lowest 36 atoms held, in a cell of 1.09 nm² by 25 Å, with a dipole correction. Its k-mesh is 2×2 shifted for structures and 3×3 shifted for energies, which are extrapolated from a Gaussian smearing of 0.2 eV. Each energy had a search for lower electronic states. rev-vdW-DF2's also tested for a magnet, and the other methods have spin only where it found one. Free molecules and solids were relaxed in rev-vdW-DF2 too, in cells and meshes of their own, and each method has one cutoff for them and the slab. Atoms count as bonded within 1.22 times the sum of their covalent radii plus 0.1 Å, and hollows of different stacking aren't told apart. Wavenumbers are with the slab held still, so by the reduced mass the stretch of a bond to one of its atoms is too low, by up to about half where that atom is much the lighter.", "search": "The learned potential PET-MAD relaxed 112 starts, which were made by docking it at random sites. It then tried 64 changes to the lowest. Another learned potential relaxed 144 more starts. DFT relaxed 4 of the proposed structures.", "known_errors": ["Against 9 binding energies of H, O and small molecules on Ru, Rh and Ir, derived from measurements, the mean absolute error was 0.33 eV (29% of the mean size) in rev-vdW-DF2, 0.49 (43%) in r²SCAN+rVV10, 0.33 (29%) in optB88-vdW and 0.29 (25%) in RPBE. In rev-vdW-DF2, all of them were too strong. RPBE's error is mostly that of NH₃ and two alkanes, which it binds too weakly or not at all. In rev-vdW-DF2, 7 differences between them of over 0.2 eV (0.61 on average) were 25% off, and 100% had the right sign. So rev-vdW-DF2 missed our pass mark (0.2 eV and 25%, with differences under 50% off and 85% right in sign). Trends between faces are barely tested. No measured case had a halogen, a precursor or a large ligand, or was on Mo or a compound.", "A random 75 early fragments were searched again, about three times as hard and from another seed. In rev-vdW-DF2 that found a state over 0.1 eV lower (3% of a mean formation energy) in 6 of them, by at most 0.8 eV. The larger ones among them had had about 50 to 65 starts on PET-MAD, where later ones have 112."], "first_starts_that_became_something_else_on_PET-MAD": {"CCHCHO*": 16, "CHC(C)O* + H*": 6, "CHCCHO*": 5, "CCHO* + CH*": 4, "others": 15}, "formation_energy_eV": {"reaction": "3 CH4(g) + H2O(g) → CHCH(C)O* + 6 H2(g)", "rev-vdW-DF2": 3.49, "r²SCAN+rVV10": 3.66, "optB88-vdW": 3.62, "RPBE": 4.99, "range": "1.50 eV, 38% of their mean size (0.17 eV without RPBE)", "signs": "agree"}, "in_rev-vdW-DF2": {"bonded": "C to 3 Ir; C to 2 Ir; O to 1 Ir", "bonds_to_the_slab_Å": {"C1–Ir(s)": [1.95, 1.99, 2.14], "C4–Ir(s)": [2.0, 2.19], "O6–Ir(s)": [1.97]}, "own_bonds_Å": {"C1–C2": 1.51, "C2–H3": 1.1, "C2–C4": 1.54, "C4–H5": 1.1, "C2–O6": 1.41}, "bader_charge_e": -0.8, "bader_charges_e": {"C1": -0.35, "C2": 0.56, "H3": 0.06, "C4": -0.24, "H5": 0.07, "O6": -0.91}, "work_function_eV": {"clean": 5.53, "with_it": 5.36}, "d_band_centre_of_the_bonded_atoms_when_clean_eV": -2.1, "largest_move_of_a_slab_atom_Å": 0.28, "wavenumbers_cm-1": "173 276 300 444 477 495 523 597 730 789 889 941 1053 1081 1166 1252 2937 3009", "poses_and_their_eV_above_it_on_the_structures_mesh": [["C to 3 Ir; C to 2 Ir; O to 1 Ir", 0.0], ["C to 3 Ir; C to 2 Ir; O to 1 Ir", 0.05], ["C to 2 Ir (×2); O to 1 Ir", 0.12], ["C to 3 Ir; C to 2 Ir; O to 2 Ir", 0.21]], "structure_Å": "C1 0.00 0.00 0.20; C2 -0.65 -0.46 1.47; H3 -0.28 0.04 2.38; C4 -2.03 0.05 1.00; H5 -2.45 0.88 1.58; O6 -0.55 -1.85 1.66; Ir(s) -1.61 0.63 -1.07; Ir(s) 0.54 -1.16 -1.32; Ir(s) 0.93 1.50 -0.61; Ir(s) -3.16 -1.25 0.00; Ir(s) -0.94 -2.95 0.08"}, "run_times": ["a search for a fragment's poses with the learned potential PET-MAD (78 atoms): 554 s on 16 vCPUs (AMD EPYC).", "relaxations with a learned potential, and not DFT (78 atoms): 19 s on one shared H100.", "rev-vdW-DF2 relaxation of a slab, 5 runs (72 to 78 atoms): 37 to 223 s each on 16 vCPUs (AMD EPYC, Intel Xeon).", "rev-vdW-DF2 single point on a slab, with a search for lower electronic states, 3 runs (72 to 78 atoms): 23 to 395 s each on 16 vCPUs (AMD EPYC).", "r²SCAN+rVV10 single point on a slab, with a search for lower electronic states, 2 runs (72 to 78 atoms): 120 to 229 s each on 16 vCPUs (AMD EPYC).", "optB88-vdW single point on a slab, with a search for lower electronic states, 2 runs (72 to 78 atoms): 48 to 178 s each on 16 vCPUs (AMD EPYC, Intel Xeon).", "RPBE single point on a slab, with a search for lower electronic states, 2 runs (72 to 78 atoms): 37 to 77 s each on 16 vCPUs (AMD EPYC).", "rev-vdW-DF2 force constants of an adsorbate by finite differences in the DFT code (78 atoms): 685 s on 16 vCPUs (AMD EPYC)."]}